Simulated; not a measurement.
{"formula": "Sn3Te3Se", "space_group": "P2_1/m", "property": "orbital make-up of the electronic states", "method": {"name": "r²SCAN+rVV10, with Löwdin's projections of the states", "program": "our DFT code", "known_error": "In our tests on 61 crystals, our DFT code and VASP agreed within 0.05 eV on a centre and 1 point on a share nine times in ten, but another choice of orbitals often changes a share by 10 to 60% of itself, and typically moves a centre by 0.1 eV, or by 0.3 for an early metal's d and 0.7 for a metal's p."}, "notes": ["Our DFT code projects the states on free atoms' orbitals, made orthogonal by Löwdin's method, and our own script averages over energy, so counts and shares are approximate.", "A shell's centre is the mean energy of the middle 80% of its filled states, over all its element's atoms, and its marks are the means around their 10% and 90% points. Its count includes its share of the bonds, so a formally empty shell has one too.", "Energies are from the Fermi level, and states are counted down to −17 eV. A shell may have gaps between its marks, so its centre is a mean and needn't be a level. Weight in a distant band can pull a mark far out, and the centre too.", "Densities of states are of both spins, and are converged to about 5%, except beside narrow peaks and in dips. Those at the Fermi level are averaged over about 0.1 eV, so beside a steep edge they take in its tail.", "The rest of the states lies in shells that aren't named, such as most elements' outer s, or in no orbital, as between the atoms.", "These states are calculated without spin–orbit coupling, which would split Se 4p, Sn 5p and Te 5p."], "values": {"filled_shells": {"Sn 5s": {"electrons_per_atom": 1.7, "centre_eV": -6.52, "lower_mark_eV": -10.1, "upper_mark_eV": -1.1}, "Sn 5p": {"electrons_per_atom": 2.0, "centre_eV": null, "lower_mark_eV": null, "upper_mark_eV": -1.4}, "Te 5s": {"electrons_per_atom": 1.8, "centre_eV": -11.1, "lower_mark_eV": -12.2, "upper_mark_eV": -6.7}, "Te 5p": {"electrons_per_atom": 4.3, "centre_eV": -2.52, "lower_mark_eV": -5.9, "upper_mark_eV": -0.7}, "Se 4p": {"electrons_per_atom": 4.4, "centre_eV": -3.51, "lower_mark_eV": -6.9, "upper_mark_eV": -1.3}}, "states_at_the_fermi_level_per_eV_per_atom": 0.38, "mean_states_per_eV_per_atom_in_ranges_from_the_fermi_level": {"−1.5 to 0 eV": 0.53, "−0.3 to 0 eV": 0.43, "0 to 0.3 eV": 0.4, "0 to 1.5 eV": 0.28}, "shares_at_the_fermi_level_percent": {"Te 5p": 52, "Sn 5s": 23, "Sn 5p": 13, "Se 4p": 8, "Te 5s": 1, "the rest": 3}, "states_at_the_fermi_level_per_eV_per_atom_of_its_element": {"Sn 5s": 0.2, "Sn 5p": 0.12, "Te 5s": 0.009, "Te 5p": 0.47, "Se 4p": 0.21}}, "structure": {"cell": {"a": 8.576, "b": 4.211, "c": 11.983, "beta": 90.74}, "sites": [["Sn", "2e", 0.1233, 0.25, 0.1256], ["Sn", "2e", 0.1205, 0.25, 0.6225], ["Sn", "2e", 0.6305, 0.25, 0.627], ["Te", "2e", 0.1335, 0.25, 0.876], ["Te", "2e", 0.6244, 0.25, 0.3575], ["Te", "2e", 0.632, 0.25, 0.8755], ["Se", "2e", 0.1247, 0.25, 0.3737]], "relaxed_in": "r²SCAN+rVV10", "starting_structure": "a calculated one from the Alexandria database"}, "ground_state": {"method": "r²SCAN+rVV10", "program": "our DFT code", "energy_above_hull_meV_per_atom": 54, "magnetic_order": "none"}, "notes_on_the_results": {"notes": ["Part of Sn 5p lies far down, among the s bands, which pull its lower mark down to −11.9 eV, and can pull its centre too, which comes out at −4.30 eV, so neither is given as a value.", "Within 1.5 eV of the Fermi level the density of states, per eV and atom and averaged over about 0.1 eV, is highest (0.73) at the lower end of that range. Within 1.5 eV of the Fermi level it is lowest (0.031) at +0.95 eV."]}, "run_times": {"this_property": ["Our DFT code, r²SCAN+rVV10 single point with density of states (14 atoms, 108 k-points, 768-point k-mesh for the density of states): 71 s on 16 vCPUs (AMD EPYC)."]}}